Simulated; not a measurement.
{"formula": "Ag2Cr2O7", "space_group": "C2/m", "property": "spin–orbit splittings at the band edges", "method": {"name": "r²SCAN with spin–orbit coupling", "program": "dft", "known_error": "In our tests on 11 semiconductors with no atom heavier than tellurium, r²SCAN's split-off energies were typically 5% under the measured ones (in Carrier and Wei, arXiv:cond-mat/0403409), while its gaps are usually too narrow, and its spin splittings have had only one test against measurement (Sakano et al., arXiv:1205.3005)."}, "notes": ["The bands, and so the gap, were made self-consistent with spin–orbit coupling, with no atom moved.", "The crystal has an inversion, which with time reversal keeps every level twofold, so no band's spins are split.", "Coordinates of k are in the reciprocal axes of the conventional cell.", "The remaining notes are on the crystal's structure and ground state.", "The gap in r²SCAN is typically 20 to 30% too narrow, by our tests."], "caution": "The crystal's structure or ground state is in some doubt; see the notes after the results.", "values": {"r²SCAN_gap_without_the_coupling_eV": 1.12, "r²SCAN_gap_with_the_coupling_eV": 1.11, "valence_top_at": "zone-boundary point k = (0, 0, 0.5)", "conduction_bottom_at": "near k = (0.51, 0.04, −0.22)", "valence_spin_splitting_meV": 0, "valence_spin_splitting_coefficient_α_eV_Å": 0, "conduction_spin_splitting_meV": 0, "conduction_spin_splitting_coefficient_α_eV_Å": 0}, "structure": {"cell": {"a": 7.337, "b": 9.063, "c": 4.885, "beta": 103.05}, "sites": [["Ag", "4g", 0, 0.3042, 0], ["Cr", "4i", 0.2157, 0, 0.4097], ["O", "2c", 0, 0, 0.5], ["O", "4i", 0.3775, 0, 0.6987], ["O", "8j", 0.23, 0.147, 0.2245]], "relaxed_in": "r²SCAN", "starting_structure": "a calculated one from the Alexandria database"}, "ground_state": {"method": "r²SCAN", "program": "dft", "energy_above_hull_meV_per_atom": 0, "magnetic_order": "none"}, "notes_on_the_results": {"notes": ["Without the coupling, neither edge is a threefold level that lies clear of the other bands, so no split-off energy is given.", "The remaining notes are on the crystal's structure and ground state.", "The crystal's relaxation moved far from the starting structure.", "The crystal's relaxation began in space group C2/c with 22 atoms in the primitive cell, and ended within 0.03 Å of the higher symmetry of space group C2/m."]}, "run_times": {"this_property": ["r²SCAN+SOC single point with band energies (11 atoms, 60 k-points, with a search for the band edges over many further k-points): 14 s on 16 vCPUs (AMD EPYC)."]}}